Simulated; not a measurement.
{"film": "amorphous Ga₂O₃", "defect": "an added O₂ molecule", "series": "O₂ molecules in amorphous Ga₂O₃, from site to site", "method": "Plane-wave PAW DFT in our DFT code, at the one k-point (¼, ¼, ¼) and at the film's own fixed lattice. r²SCAN found the structures, with the middle of a smooth cutoff at 330 eV in the searches and then at 540 eV. HSE06, DD-PBE0 and HISS are single points at those structures, at 510 eV. DD-PBE0 has 1/ε∞ = 0.307 of exact exchange, by the film's calculated ε∞, and HISS is a double range-separated hybrid. An even number of electrons was relaxed without spin, and then tested for a lower magnetic state in r²SCAN, but not in the hybrids. \"HSE06, relaxed\" is no single point, but has each structure converged again in HSE06. At each charge DFT relaxed starting structures about the site. Where a first round of those gave a form of the wanted sort, with an even number of electrons, a learned potential proposed more. The lowest form of that sort was taken, which needn't be the lowest in the cell. Where hops were searched, it then settled, step by step, into any lower minimum that it reaches with its charge kept, either over less than 0.2 eV or, if that minimum is no hop away, by a way no higher than its lowest hop. The film wasn't annealed about it. The two added O stay bonded: as a molecule at 0, a superoxide at −1 and a peroxide at −2. Unlike other even forms, the molecule was relaxed with spin, as a triplet, and has to keep at least 1.4 of its spin of 2 on its own atoms. Two separate added O may lie lower, and so may the charge −4, as two oxide ions. The first starts lay within about 3.5 Å of the chosen O, and were followed wherever they relaxed to. No dispersion correction was added, which would lower a molecule's energy in the film. Its turning and rattling are treated as harmonic vibrations, which is crude in a wide void. A formation energy has the Fermi level at the same method's conduction edge, counts O from ½O₂ at rest, and has Kumagai and Oba's correction for a charge's images. A level (q/q′) is the Fermi level at which those charges' lowest forms tie. Unless they say otherwise, levels are counted from the same method's conduction edge in the perfect cell, with its atoms at rest, so a positive one is in the band. The valence edge is that cell's highest filled level, and a level under it means that the holes would rather be in the band. Two charges' forms may lie at different places, and what is calculated from both then includes the energy of that move. The edges are from a 2×2×2 mesh through Γ. Electrons that spread over more than a quarter of the atoms are the band's, and give no value. Atoms' charges and spins, lengths and harmonic wavenumbers are r²SCAN's, the last with all but the defect's own atoms held. A free energy adds the ideal gases, those atoms' modes and an O₂'s spin states, less the chosen O's three modes for each O of the film that those atoms include or replace, and no other change in the film's vibrations or edges. To see whether the glass itself had relaxed, each of r²SCAN's forms was undone and relaxed, which can miss a gain. A form one hop away wasn't, and may include one. It's the end of a hop that was recorded, and others may end lower. In, Ga and Zn count as bonded to O, F or N within 2.65, 2.35 and 2.5 Å, and to Cl within 0.35 more. Two anions are bonded within 2.1 Å, or 2.3 with Cl. A metal's count of O leaves out an added O₂. Its bond to O is broken or made if it passes that length by 0.15 Å on both sides. Coordinates are in Å from the middle of the defect's anions, or from the O that has most of a lone hole, as are a form's distances to the chosen site and to other forms. The film's change leaves out any atom that is added or taken out, with its bonds.", "film's_making": "The film is modelled by 8 cubic, periodic and stoichiometric cells of 180 atoms, with no surface and no hydrogen of their own. A learned potential cooled each from a melt, at 10 K/ps from 1,900 to 700 K, at no pressure. r²SCAN relaxed the cells to zero pressure, though a cube keeps a shear stress of about 1 GPa, and aged them: it put a vacancy (neutral, and +2) or a proton at each O, or a hydride beside each metal atom, relaxed, undid that and relaxed again, and kept any form that was over 0.04 eV lower with no O–O or metal–metal bond. A wider search can still find lower ones. A sputtered or ALD film isn't made so, and its structure may differ.", "known_errors": "At 30 sites of ten such defects in three compositions, r²SCAN's search was repeated with up to twice the starts and other random shakes. Of their 55 forms, 51 kept their energy within 0.05 eV. The other four differed by 0.3 to 0.5 eV (20 to 35% of r²SCAN's mean gap), two each way, so a search can miss a lower form. In cells four times as large, relaxed again in r²SCAN at the lower cutoff and with no new search, 55 formation energies moved by 0.13 eV, and 39 levels by 0.12 (root mean squares; both about 9% of that gap). Those of charged added O, of two holes and of two trapped electrons moved by up to 0.5. At the same structures, 16 r²SCAN levels differed in VASP by 0.04 eV, and 47 formation energies by 0.08 (root mean squares; 3 and 6% of that gap). From each method's conduction edge, 27 two-electron levels of added O, and of N, F or Cl in an O's place, lay on average 0.60 eV higher in r²SCAN than in the RPA with G₀W₀'s edge, and 0.42 higher in HSE06 (20 and 14% of G₀W₀'s gap). DD-PBE0's and HISS's differed from the RPA's by 2 and 4% of it (root mean squares).", "lab_check": "No energy or level of this defect in an amorphous film was compared with a measurement, so those and their trends with composition are unchecked. We found no sound measured energy of a peroxide of In, Ga or Zn. In crystals, the enthalpies of making Li₂O₂, SrO₂ and BaO₂ from their metals' oxides and O₂ were compared with measured ones, at 298 K and with r²SCAN's harmonic modes. HSE06's were too high by 0.29 eV for each added O (a root mean square; 49% of their size), which misses our bar of 0.2 eV, DD-PBE0's by 49%, HISS's by 41% and r²SCAN's by 27%. HSE06's changes between metals were off by 17% of the measured changes, within our bar of 50%. HSE06's gap of amorphous InGaZnO₄ is 21% under measured ones, and DD-PBE0's and HISS's are 8 to 9% over.", "cell": {"atoms": "Ga72 O108", "side_Å": 12.96, "film's_density_g/cm³": 5.26}, "site": "cell 8, site 104, an O that was chosen beside its cell's widest void", "cell's_gap_eV": {"r²SCAN": 2.52, "HSE06": 3.67, "DD-PBE0": 4.97, "HISS": 4.71, "HSE06, relaxed": 3.71}, "calculated_static_permittivity_in_the_correction": 11.1, "charges": [{"charge": "0", "starting_structures": "28", "it_is": "a triplet O₂ molecule", "bonds": ["O–O at 1.208 Å"], "its_anions": [{"atom": "O", "its_metals_(and_how_many_O_each_has)": "none", "Bader_charge_e": -0.16, "spin": 0.81}, {"atom": "O", "its_metals_(and_how_many_O_each_has)": "none", "Bader_charge_e": 0.06, "spin": 1.02}], "from_the_chosen_site_Å": 2.26, "film's_change": {"furthest_move": "O by 0.62 Å", "move_over_0.5_Å": "1 O and 1 Ga", "bonds_made": "1 Ga–O"}, "atoms_within_3.5_Å_xyz": "O -0.51 0.30 -0.12; O 0.51 -0.30 0.12; O 1.24 1.02 -1.98; O -0.02 -2.08 1.78; O 0.03 0.63 2.68; Ga -1.72 1.07 1.98; O 0.56 -1.84 -2.18; O -2.19 -1.75 -0.95; Ga -0.33 1.69 -2.65; O -0.72 2.67 1.56; O -2.52 -0.66 1.89; Ga 2.70 1.52 -0.94; Ga -3.24 -0.29 -0.35; O -2.96 1.39 0.44; Ga 0.68 -1.00 3.12; O 2.86 1.67 0.87; Ga 1.93 -0.66 -2.77; Ga -1.24 -2.00 -2.52", "its_own_atoms'_wavenumbers_cm⁻¹": [1550, 262, 222, 178, 134, 111], "formation_energy_eV": {"r²SCAN": 0.48, "HSE06": 0.93, "DD-PBE0": 0.91, "HISS": 0.91, "HSE06, relaxed": 0.92}, "to_add_for_a_free_energy_eV": {"against": "0.2 bar of O₂", "100 °C": 0.66}}, {"charge": "−1", "starting_structures": "14", "it_is": "a superoxide ion", "bonds": ["O–O at 1.320 Å"], "its_anions": [{"atom": "O", "its_metals_(and_how_many_O_each_has)": "Ga at 2.05 Å (4 O), Ga at 2.18 Å (5 O)", "Bader_charge_e": -0.48, "spin": 0.38}, {"atom": "O", "its_metals_(and_how_many_O_each_has)": "Ga at 2.16 Å (5 O)", "Bader_charge_e": -0.31, "spin": 0.53}], "from_the_chosen_site_Å": 2.35, "film's_change": {"furthest_move": "O by 0.79 Å", "move_over_0.5_Å": "1 O and 1 Ga", "bonds_made": "1 Ga–O"}, "atoms_within_3.5_Å_xyz": "O -0.36 -0.12 -0.54; O 0.36 0.12 0.54; Ga 0.40 0.98 -2.10; Ga -2.32 -0.86 0.04; Ga -0.85 0.47 2.30; O -2.29 0.82 0.95; O 2.09 0.40 -1.56; O -0.12 2.61 -1.30; O -1.46 -2.50 -0.56; O 0.02 2.21 2.07; O -1.68 -1.26 2.26; Ga -0.07 3.08 0.46; O 0.88 0.09 3.10; O -2.77 -0.15 -1.75; O 1.36 -2.46 -1.73; O -0.51 -0.09 -3.30; Ga -0.43 -2.66 -2.09; O 0.83 -2.65 2.12", "its_own_atoms'_wavenumbers_cm⁻¹": [1189, 488, 325, 290, 252, 171], "highest_filled_Kohn–Sham_level,_where_it's_over_the_valence_edge_and_lies_at_the_defect,_from_the_conduction_edge_eV": {"r²SCAN": -1.83, "HSE06": -3.1, "DD-PBE0": -4.43, "HISS": -4.22, "HSE06, relaxed": -2.95}, "formation_energy_eV": {"r²SCAN": -0.7, "HSE06": -0.52, "DD-PBE0": -1.09, "HISS": -1.03, "HSE06, relaxed": -0.55}, "of_which_the_images'_correction_in_r²SCAN_eV": 0.11, "to_add_for_a_free_energy_eV": {"against": "0.2 bar of O₂", "100 °C": 0.73}}, {"charge": "−2", "starting_structures": "40", "it_is": "a peroxide ion", "bonds": ["O–O at 1.461 Å"], "its_anions": [{"atom": "O", "its_metals_(and_how_many_O_each_has)": "Ga at 1.92 Å (4 O), Ga at 2.07 Å (4 O)", "Bader_charge_e": -0.72}, {"atom": "O", "its_metals_(and_how_many_O_each_has)": "Ga at 2.02 Å (4 O), Ga at 2.04 Å (5 O)", "Bader_charge_e": -0.7}], "from_the_chosen_site_Å": 2.46, "film's_change": {"furthest_move": "O by 0.73 Å", "move_over_0.5_Å": "2 O and 1 Ga", "bonds_made": "1 Ga–O"}, "its_own_atoms'_wavenumbers_cm⁻¹": [922, 585, 449, 345, 337, 254], "highest_filled_Kohn–Sham_level,_where_it's_over_the_valence_edge_and_lies_at_the_defect,_from_the_conduction_edge_eV": {"r²SCAN": -1.2, "HSE06": -2.44, "DD-PBE0": -3.76, "HISS": -3.53, "HSE06, relaxed": -2.35}, "formation_energy_eV": {"r²SCAN": -1.54, "HSE06": -1.6, "DD-PBE0": -2.69, "HISS": -2.49, "HSE06, relaxed": -1.65}, "of_which_the_images'_correction_in_r²SCAN_eV": 0.47, "to_add_for_a_free_energy_eV": {"against": "0.2 bar of O₂", "100 °C": 0.79}}], "between_the_charges'_forms_in_r²SCAN_Å": {"0 and −1": 1.1, "0 and −2": 1.5, "−1 and −2": 0.5}, "levels_from_the_conduction_edge_eV": {"(0/−2)": {"r²SCAN": -1.01, "HSE06": -1.26, "DD-PBE0": -1.8, "HISS": -1.7, "HSE06, relaxed": -1.28}, "(0/−1)": {"r²SCAN": -1.18, "HSE06": -1.45, "DD-PBE0": -2.0, "HISS": -1.94, "HSE06, relaxed": -1.46}, "(−1/−2)": {"r²SCAN": -0.84, "HSE06": -1.08, "DD-PBE0": -1.6, "HISS": -1.46, "HSE06, relaxed": -1.1}}, "correlation_energy_U,_the_second_electron's_level_less_the_first's_eV": {"r²SCAN": 0.34, "HSE06": 0.37, "DD-PBE0": 0.4, "HISS": 0.48, "HSE06, relaxed": 0.36}, "stablest_of_these_charges_at_the_conduction_edge,_before_any_hop": {"r²SCAN": "−2", "HSE06": "−2", "DD-PBE0": "−2", "HISS": "−2", "HSE06, relaxed": "−2"}, "those_methods_agree_on_it": true, "note_on_the_runs": "A run of rough relaxations has up to four, with the time of all and the steps of the longest.", "run_times": ["rough r²SCAN relaxations of a search, in our DFT code, 8 runs (180 to 182 atoms): 46 to 3,229 s each on 8 vCPUs (AMD EPYC, Intel Xeon).", "rough r²SCAN relaxations of a search, in our DFT code, 27 runs (180 to 182 atoms): 82 to 2,152 s each on 4 vCPUs (AMD EPYC, Intel Xeon).", "relaxations with a learned potential, and not DFT, 2 runs (182 atoms): 8 s each on one shared H100.", "r²SCAN relaxation and single point, in our DFT code (182 atoms): 1,378 s on 16 vCPUs (Intel Xeon).", "single points in HSE06, DD-PBE0, HISS, with the search for lower states, in our DFT code, 3 runs (182 atoms): 68 to 291 s each on one H100.", "HSE06 relaxation and single point, in our DFT code, 3 runs (182 atoms): 28 to 101 s each on one H100.", "r²SCAN force constants by finite differences, in our DFT code, 4 runs (180 to 182 atoms): 192 to 1,497 s each on 8 vCPUs (AMD EPYC, Intel Xeon).", "r²SCAN relaxation and single point, in our DFT code, 6 runs (180 to 182 atoms): 165 to 325 s each on 8 vCPUs (AMD EPYC, Intel Xeon).", "the molecule O₂ in each method, in our DFT code (2 atoms): 46 s on one H200.", "single points in HSE06, DD-PBE0, HISS, with the search for lower states, in our DFT code (180 atoms): 50 s on one H200.", "HSE06 relaxation and single point, in our DFT code (180 atoms): 30 s on one H200.", "single points in r²SCAN, HSE06, DD-PBE0, HISS, with the search for lower states, in our DFT code (180 atoms): 123 s on one H200.", "single points in HSE06, with the search for lower states, in our DFT code (180 atoms): 40 s on one H200."]}